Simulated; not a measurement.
{"formula": "Cs2Fe2P3O8F7", "space_group": "Aea2", "property": "band gap", "method": {"name": "HSE06, without phonons or spin–orbit coupling", "program": "dft", "known_error": "In our tests on 44 magnetic insulators of 3d metals, HSE06 missed the measured gap, mostly an edge of absorption, by 0.7 eV on average, and was usually too wide."}, "notes": ["Excitations within a partly filled d shell can absorb light far below this gap.", "Coordinates of k are in the reciprocal axes of the conventional cell.", "The remaining notes are on the crystal's structure and ground state.", "r²SCAN+U can choose the wrong magnetic order, or give one to a crystal that really has none."], "values": {"band_gap_eV": 4.21, "gap_type": "direct", "valence_top_at": "zone-boundary point k = (0.5, 0, 1)", "conduction_bottom_at": "zone-boundary point k = (0.5, 0, 1)", "least_direct_gap_eV": 4.21, "sizes_of_the_largest_moments_within_atomic_spheres_μB": {"Fe": 4.03, "F": 0.14}}, "structure": {"cell": {"a": 11.786, "b": 8.37, "c": 14.15}, "sites": [["Cs", "8b", 0.161, 0.1309, 0], ["Fe", "8b", 0.0653, 0.2856, 0.3115], ["P", "4a", 0, 0, 0.626], ["P", "8b", 0.1704, 0.421, 0.7686], ["O", "8b", 0.0191, 0.3468, 0.1755], ["O", "8b", 0.0892, 0.3146, 0.822], ["O", "8b", 0.1316, 0.0918, 0.2559], ["O", "8b", 0.2098, 0.4103, 0.3049], ["F", "4a", 0, 0, 0.8483], ["F", "8b", 0.0907, 0.2601, 0.441], ["F", "8b", 0.0994, 0.0178, 0.5551], ["F", "8b", 0.1758, 0.356, 0.6637]], "relaxed_in": "r²SCAN+U (U = 2.5 eV on Fe)", "starting_structure": "a calculated one from the Materials Project"}, "ground_state": {"method": "r²SCAN+U", "program": "dft", "energy_above_hull_meV_per_atom": 10, "band_gap_eV": 3.02, "magnetic_order": "antiferromagnetic"}, "notes_on_the_results": {"notes": ["The valence bands are as high at the zone-boundary point k = (0.5, 0, 0), to within 0.01 eV."]}, "run_times": {"this_property": ["HSE06 single point with band energies (44 atoms, 12 k-points, bands at 3 k-points, spin-polarised): 96 s on 32 vCPUs (AMD EPYC)."]}}